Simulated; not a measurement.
{"formula": "ZnAs2", "space_group": "P4_32_12", "property": "orbital make-up of the electronic states", "method": {"name": "r²SCAN, with Löwdin's projections of the states", "program": "our DFT code", "known_error": "In our tests on 61 crystals, our DFT code and VASP agreed within 0.05 eV on a centre and 1 point on a share nine times in ten, but another choice of orbitals often changes a share by 10 to 60% of itself, and typically moves a centre by 0.1 eV, or by 0.3 for an early metal's d and 0.7 for a metal's p."}, "notes": ["Our DFT code projects the states on free atoms' orbitals, made orthogonal by Löwdin's method, and our own script averages over energy, so counts and shares are approximate.", "A shell's centre is the mean energy of the middle 80% of its filled states, over all its element's atoms, and its marks are the means around their 10% and 90% points. Its count includes its share of the bonds, so a formally empty shell has one too.", "In our tests against measurement (in arXiv:1505.05245 and arXiv:2007.11150), r²SCAN put the d states of Zn and Cd 1.6 to 3.2 eV too high.", "Energies are from the valence-band top, and states are counted down to −17 eV. A shell may have gaps between its marks, so its centre is a mean and needn't be a level. Weight in a distant band can pull a mark far out, and the centre too.", "The shares of the highest filled and the lowest empty state are means over any states that are degenerate with them. Those within 0.3 eV can differ, since a flatter band nearby can outweigh that state.", "The rest of the states lies in shells that aren't named, such as most elements' outer s, or in no orbital, as between the atoms. Most metals' empty p shells aren't projected on, so their neighbours' counts and shares take in part of that weight.", "The remaining notes are on the crystal's structure and ground state.", "The gap in r²SCAN is typically 20 to 30% too narrow, by our tests."], "values": {"filled_shells": {"Zn 3d": {"electrons_per_atom": 10.0, "centre_eV": -6.78, "lower_mark_eV": -6.9, "upper_mark_eV": -6.5}, "As 4s": {"electrons_per_atom": 1.7, "centre_eV": -10.79, "lower_mark_eV": -13.3, "upper_mark_eV": -5.2}, "As 4p": {"electrons_per_atom": 3.8, "centre_eV": -2.95, "lower_mark_eV": -7.4, "upper_mark_eV": -0.6}}, "shares_within_0.3_eV_of_the_valence_band_top_percent": {"As 4p": 88, "Zn 3d": 3, "As 4s": 2, "the rest": 7}, "shares_within_0.3_eV_of_the_conduction_band_bottom_percent": {"As 4p": 66, "As 4s": 17, "Zn 3d": 1, "the rest": 16}, "shares_of_the_highest_filled_state_percent": {"As 4p": 89, "Zn 3d": 3, "As 4s": 2, "the rest": 7}, "shares_of_the_lowest_empty_state_percent": {"As 4p": 64, "As 4s": 18, "Zn 3d": 1, "the rest": 16}}, "structure": {"cell": {"a": 5.378, "c": 19.338}, "sites": [["Zn", "8b", 0.14, 0.3498, 0.1983], ["As", "8b", 0.004, 0.9796, 0.8736], ["As", "8b", 0.1728, 0.6886, 0.4455]], "relaxed_in": "r²SCAN", "starting_structure": "a guess, made by putting other elements into another crystal's structure, and relaxing or resizing it with learned potentials"}, "ground_state": {"method": "r²SCAN", "program": "our DFT code", "energy_above_hull_meV_per_atom": 0, "magnetic_order": "none"}, "run_times": {"this_property": ["Our DFT code, r²SCAN single point with density of states (24 atoms, 75 k-points, 363-point k-mesh for the density of states): 74 s on 16 vCPUs (AMD EPYC)."]}}